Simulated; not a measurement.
{"formula": "V2CrMn3", "space_group": "P4/mmm", "property": "magnetic ordering temperature, exchange couplings and magnons", "method": {"name": "r²SCAN linear response, with a classical Monte Carlo", "program": "The DFT code and UppASD 6.0.2"}, "notes": ["The spins are turned slightly, with all the electrons free to relax, and the energy is mapped on E = −Σ J e·e over pairs of unit vectors, so a positive J favours parallel spins.", "In a ferrimagnet the Curie–Weiss temperature describes only the susceptibility far above the transition, and says little about the transition itself.", "The Curie–Weiss temperature is much rougher than an ordering temperature, and can have the wrong sign where couplings compete.", "A coupling's neighbours are the number of such pairs that an atom of its first site has, on average.", "An element's sites are numbered as they come in the structure.", "The remaining notes are on the crystal's structure and ground state.", "r²SCAN can give a metal moments that are too large, or that the real one lacks, and can choose the wrong order.", "r²SCAN's large moments on V or Mn made several metals' volumes over 5% too large in our tests."], "caution": "Some of these results are doubtful; see the notes after them.", "values": {"curie_temperature_K": 2950, "mean_field_temperature_K": 3820, "curie_weiss_temperature_K": -5840, "model_keeps_the_order": true, "magnon_bandwidth_meV": 884, "spin_wave_stiffness_meV_Å2": 14000, "exchange_stiffness_pJ_per_m": 71, "mean_spins_with_what_they_induce_μB": {"V": 2.52, "Cr": 3.21, "Mn1": 2.89, "Mn2": 3.2}, "chief_couplings": [{"pair": "V–Mn2", "distance_Å": 2.58, "neighbours": 4, "spins": "opposed", "J_meV": -149.8}, {"pair": "V–Mn1", "distance_Å": 2.61, "neighbours": 4, "spins": "opposed", "J_meV": -149.1}, {"pair": "Cr–Mn2", "distance_Å": 2.63, "neighbours": 8, "spins": "opposed", "J_meV": -110.8}, {"pair": "Mn1–Mn2", "distance_Å": 2.97, "neighbours": 2, "spins": "parallel", "J_meV": -23.7}, {"pair": "Mn1–Mn2", "distance_Å": 4.23, "neighbours": 8, "spins": "parallel", "J_meV": -16.8}, {"pair": "Cr–Cr", "distance_Å": 3.01, "neighbours": 4, "spins": "parallel", "J_meV": 9.4}, {"pair": "Mn1–Mn1", "distance_Å": 3.01, "neighbours": 4, "spins": "parallel", "J_meV": -30.2}, {"pair": "Mn2–Mn2", "distance_Å": 3.01, "neighbours": 4, "spins": "parallel", "J_meV": -32.2}, {"pair": "Mn2–Mn2", "distance_Å": 3.1, "neighbours": 1, "spins": "parallel", "J_meV": -36.1}, {"pair": "V–V", "distance_Å": 3.01, "neighbours": 4, "spins": "parallel", "J_meV": -55.2}, {"pair": "V–V", "distance_Å": 3.01, "neighbours": 1, "spins": "parallel", "J_meV": -38.1}]}, "structure": {"cell": {"a": 3.012, "c": 9.044}, "sites": [["V", "2g", 0, 0, 0.3331], ["Cr", "1a", 0, 0, 0], ["Mn", "1d", 0.5, 0.5, 0.5], ["Mn", "2h", 0.5, 0.5, 0.1712]], "relaxed_in": "r²SCAN", "starting_structure": "a calculated one from the Alexandria database"}, "ground_state": {"method": "r²SCAN", "program": "dft", "energy_above_hull_meV_per_atom": 0, "magnetic_order": "ferrimagnetic"}, "notes_on_the_results": {"notes": ["Its ordering temperature is far above any that has been measured, so it is probably much too high.", "In this calculation it is a metal.", "All of one atom's couplings add up to: V +1070, Cr +1030, Mn1 +1010, Mn2 +857 meV. In such a sum each counts as positive where it favours this order. The model fades them out between 12 and 24 Å, and each sum is of the faded ones, though the chief couplings are given whole. In the model, parallel spins lie 1270 meV per spin above this order, with the structure held.", "In the model this order is stable against every small turn, so no spiral, canting or other order lies lower.", "The magnons are from linear spin-wave theory without anisotropy. The higher magnons would be broadened by the electrons' spin flips.", "The response is on a k-mesh of 1,024 points, with a smearing of 0.1 eV.", "A metal's distant couplings converge slowly. In our test on 142 metals of up to 16 atoms, by the force theorem, a k-mesh 1.5 times as fine, with the couplings faded out by 36 Å, changed the mean-field temperature by a median 1%. It changed those stiffnesses and magnon speeds that we would give as values by a median 3%, and one in ten by over 14%, and it reversed the order's stability against small turns in 9 of the metals."]}, "run_times": {"this_property": ["r²SCAN single point (6 atoms, 243 k-points, spin-polarised, light settings): 7 s on 4 vCPUs (AMD EPYC).", "r²SCAN single point with exchange couplings (6 atoms, 1,024 k-points, spin-polarised): 29 min on 4 vCPUs (Intel Xeon).", "UppASD, classical Heisenberg Monte Carlo temperature scan with the model's ground state and spin waves (6 spins and 12,834 couplings per cell, supercells of some thousands of spins): 16 min on 4 vCPUs (AMD EPYC).", "Together these used 3.0 vCPU-hours."]}}